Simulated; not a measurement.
{"formula": "Cs3Rb3CdBr8", "space_group": "R-3m", "property": "effective masses", "method": {"name": "r²SCAN+rVV10 without spin–orbit coupling or phonons, as the bare bands' conductivity masses, averaged over each edge's carriers at 300 K", "program": "The DFT code and BoltzTraP2 26.3.1", "known_error": "We have no test on bands as narrow as its holes', whose masses depend strongly on the functional, and whose real carriers often hop as small polarons, while in our tests the electrons' masses of 12 semiconductors were 8% off HSE06's."}, "notes": ["A carrier's mass is the harmonic mean over directions.", "The distance to the next band is the least at one k-point, among the states within 0.1 eV of the edge.", "A density-of-states mass gives the effective density of states at 300 K, and can lie under the conductivity mass where a band isn't parabolic.", "Coordinates of k are in the reciprocal axes of the conventional cell.", "The remaining notes are on the crystal's structure and ground state.", "The gap of a halide in r²SCAN+rVV10 is typically 25 to 35% too narrow, by our tests."], "caution": "Some of these results are doubtful; see the notes after them.", "values": {"electron_mass_mₑ": 0.53, "electron_masses_by_direction_mₑ": {"in the ab plane": 0.53, "along c": 0.54}, "electron_density_of_states_mass_mₑ": 0.52, "effective_density_of_conduction_states_at_300_K_per_cm3": 9.4e+18, "conduction_bottom_at": "Γ", "distance_to_the_next_conduction_band_eV": 1.59, "hole_mass_mₑ": 27, "hole_masses_by_direction_mₑ": {"in the ab plane": 32, "along c": 21}, "hole_density_of_states_mass_mₑ": 21, "effective_density_of_valence_states_at_300_K_per_cm3": 2.5e+21, "valence_top_at": "zone-boundary point k = (0, 0.5, 1)", "distance_to_the_next_valence_band_eV": 0.0}, "structure": {"cell": {"a": 9.635, "c": 24.693}, "sites": [["Cs", "9d", 0.5, 0, 0.5], ["Rb", "9e", 0.5, 0, 0], ["Cd", "3a", 0, 0, 0], ["Br", "6c", 0, 0, 0.2556], ["Br", "18h", 0.1391, 0.8609, 0.0654]], "relaxed_in": "r²SCAN+rVV10", "starting_structure": "a calculated one from the Alexandria database"}, "ground_state": {"method": "r²SCAN+rVV10", "program": "dft", "energy_above_hull_meV_per_atom": 54, "magnetic_order": "none"}, "notes_on_the_results": {"notes": ["HSE06 puts the valence top at zone-boundary point k = (0, 0, 1.5), so the holes' masses may differ from these."]}, "run_times": {"this_property": ["r²SCAN+rVV10 single point with band energies, 5 runs (15 atoms, 16 k-points): from 9 s (bands at 16 k-points) to 67 s (bands at 320 k-points) on 16 vCPUs (Intel Xeon), summing to 2.6 min.", "BoltzTraP2, band interpolation and Boltzmann transport (15 atoms, 15 bands, 142 irreducible k-points): 4 s on 4 vCPUs (AMD EPYC).", "Together these used 42 vCPU-minutes."]}}